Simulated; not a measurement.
{"material": "amorphous Al₄₇B₃₄Si₁₉ oxynitride with 5% N", "nominal_atomic_percent": {"Al": 18.39, "B": 13.3, "N": 3.04, "O": 57.83, "Si": 7.43}, "how_its_cells_were_made": "The learned potential PET-MAD-S 1.6 cooled 6 melts of about 98 atoms (starting temperature 3200 to 4300 K) at 89 to 120 K/ps, with its pressure corrected to DFT's, to 45% of their starting temperature, and then to 300 K in a few ps. VASP, in r²SCAN+rVV10 without spin, then relaxed each glass's atoms and volume at 0 K. Springs kept the hot anions from pairing. So fast a quench leaves more disorder than a real glass has, and the composition may really crystallise or unmix.", "cell": "Number 6 of 6. One cell's values scatter about the glass's.", "atoms_in_the_cell": {"Al": 18, "B": 13, "N": 3, "O": 58, "Si": 8}, "structure": {"method": "A learned potential's quench, last relaxed in r²SCAN+rVV10 by our DFT code.", "cubic_cell_side_angstrom": 10.699, "positions_angstrom": {"Al": [[10.17, 4.76, 6.95], [10.09, 5.32, 2.06], [0.9, 4.21, 10.05], [3.73, 8.51, 9.82], [6.17, 3.29, 9.63], [8.07, 6.68, 1.01], [9.44, 2.91, 8.89], [5.68, 3.08, 6.01], [8.12, 3.72, 0.83], [1.81, 6.72, 0.84], [3.59, 5.4, 3.09], [0.88, 3.66, 4.54], [4.12, 9.3, 1.99], [9.42, 10.23, 5.16], [3.91, 0.98, 0.25], [4.86, 1.3, 3.63], [4.09, 0.34, 6.08], [8.8, 7.97, 3.73]], "B": [[7.68, 5.18, 5.97], [4.79, 1.9, 8.39], [6.55, 9.76, 3.09], [8.2, 9.19, 10.42], [9.48, 2.2, 6.09], [2.4, 10.22, 3.98], [1.06, 10.31, 6.01], [5.23, 8.68, 7.31], [10.07, 2.46, 2.56], [3.03, 3.73, 5.43], [9.22, 8.56, 8.49], [2.43, 0.9, 7.73], [2.33, 7.82, 3.4]], "N": [[2.68, 9.15, 3.07], [4.03, 4.55, 1.48], [3.8, 1.22, 7.71]], "O": [[9.57, 1.31, 2.0], [4.02, 9.92, 0.35], [8.08, 9.03, 5.28], [9.19, 1.26, 5.16], [2.59, 4.3, 9.81], [4.96, 1.87, 9.8], [9.32, 3.6, 2.19], [10.52, 4.34, 8.63], [2.48, 6.76, 2.47], [7.97, 3.1, 9.83], [2.2, 9.05, 9.24], [0.24, 5.29, 3.7], [10.13, 3.41, 5.7], [0.0, 2.53, 10.23], [0.93, 8.16, 0.64], [10.55, 10.07, 6.51], [5.4, 1.4, 5.36], [3.3, 6.7, 10.48], [5.25, 10.16, 3.09], [2.21, 10.69, 6.68], [4.87, 8.64, 8.61], [4.87, 6.41, 3.74], [2.27, 1.46, 0.25], [1.39, 1.34, 8.47], [5.29, 3.07, 3.48], [1.99, 2.93, 5.76], [10.08, 7.56, 4.81], [5.24, 4.76, 9.72], [8.49, 5.11, 7.06], [8.46, 9.54, 9.11], [1.91, 7.38, 4.61], [10.42, 8.22, 9.05], [6.25, 7.81, 6.95], [6.93, 8.39, 3.11], [6.78, 6.02, 1.94], [0.71, 5.68, 6.2], [2.66, 4.43, 4.21], [8.83, 7.83, 7.43], [1.2, 10.21, 4.64], [9.53, 9.65, 3.31], [4.52, 1.65, 1.76], [8.48, 10.06, 0.75], [9.24, 6.92, 2.34], [4.96, 7.87, 1.56], [0.76, 5.28, 0.82], [8.88, 5.24, 0.5], [6.42, 3.27, 0.97], [4.73, 9.48, 6.34], [0.26, 10.52, 10.32], [0.51, 2.56, 3.22], [4.19, 3.92, 6.03], [7.68, 6.47, 5.31], [5.82, 2.68, 7.87], [7.39, 0.12, 2.96], [6.96, 4.14, 5.54], [9.2, 2.09, 7.42], [7.72, 7.97, 10.68], [3.32, 0.52, 4.31]], "Si": [[5.82, 7.06, 2.64], [1.01, 1.22, 10.04], [0.79, 9.0, 9.98], [0.55, 6.51, 4.85], [3.86, 5.05, 10.5], [8.84, 10.62, 2.2], [7.69, 7.8, 6.31], [5.06, 3.27, 1.9]]}}, "density": {"method": "The volume that VASP's r²SCAN+rVV10 gave after the learned potential's quench.", "known_error": "It was 4% from the measured density (root mean square) in 45 oxide glasses and dense films.", "g_per_cm3": 2.47}, "thermal_conductivity": {"method": "Calculated by the harmonic theory of Allen and Feldman, in r²SCAN+rVV10 without spin, by our plane-wave PAW DFT code. That relaxed the cell's atoms again at its volume, to 0.003 eV/Å, and found its force constants by perturbation theory, at 500 eV and Γ. They were interpolated to 4×4×4 wavevectors, with the long-ranged forces of the Born charges. A mode's diffusivity sums its couplings to the others by the heat flux, and we gave that sum's delta function a Gaussian's standard deviation of 1.7 meV, which is four spacings of the lower half of the modes. The modes have Bose–Einstein statistics, and the structure is frozen at every temperature. Anharmonicity, the long free paths of sound waves, any electrons' heat and a film's interfaces are left out.", "known_error": "It usually reads low, and it failed its check on films. For about 55 bulk oxide glasses at room temperature, it gave a median 0.8 of the measured value, and 0.65 to 1.1 for eight in ten. About a quarter of those were measured as diffusivities, which we multiplied by our own heat capacities. For 19 oxide and nitride films the median was 0.8 too, but that range was 0.5 to 1.6, and it predicted the changes between one laboratory's films no better than assuming none. In–Zn and In–Ga–Zn oxides read 0.45 to 0.75, and no oxide of Hf or Zr could be checked. Other temperatures are nearly unchecked, and the cold values can be much lower still, as Si₃N₄'s was at 100 K.", "at_300_k_w_per_m_k": 0.841, "along_x_y_and_z_at_300_k_w_per_m_k": [0.847, 0.88, 0.798], "by_temperature_w_per_m_k": {"100 K": 0.382, "150 K": 0.55, "200 K": 0.676, "250 K": 0.77, "300 K": 0.841, "400 K": 0.938, "500 K": 0.997, "600 K": 1.03}}, "dielectric_response": {"method": "Perturbation theory in r²SCAN+rVV10 by our DFT code, on a shifted 2×2×2 mesh, with the ions' part from the harmonic modes at Γ. One soft mode can dominate that part in a cell.", "known_error": "These weren't themselves checked against measurements. In 356 oxide cells both constants were a median 2% above those of a method in VASP, whose static constant erred by about 25% against measured oxides. That one was 1.6 to 1.8 times too high for five of nine films with much La or Zr, and only 0.4 to 0.6 of the four highest measured constants, those of Nb₂O₅, SrTa₂O₆, LaLuO₃ and a bismuth borate.", "electronic_dielectric_constant": 2.46, "static_dielectric_constant": 5.54, "mean_born_charges_e": {"Al": 2.73, "B": 2.17, "N": -1.96, "O": -1.66, "Si": 3.12}}, "run_times": ["r²SCAN+rVV10 relaxation, perturbation theory with a field and Allen–Feldman sums in our DFT code (100 atoms): 374 s on 16 vCPUs (AMD EPYC)."]}